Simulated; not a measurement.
{"formula": "NpH3F9", "space_group": "Cc", "property": "relaxed structure and formation energy", "method": {"name": "r²SCAN+rVV10", "program": "dft", "known_error": "On molecular and organic crystals with hydrogen in our tests, none with a Hubbard U, it put 14 formation energies 0.1 eV per atom below their measured enthalpies, and made volumes 5% too small, on average."}, "notes": ["DFT took every step of the relaxation. No distortion of lower symmetry was looked for, except any that an order of spins or orbitals brings, so the crystal may be unstable against one.", "The values with spin–orbit coupling rest on a further run, with no atom moved and the spins started along c. All the others leave it out. With Pa to Cm we haven't tested the coupling's effect on the formation energy against measurement, and it can differ much between functionals and between programs.", "The hull is built from a list of measured and predicted phases of these elements, in the same method. Most of those were relaxed by a learned potential and then loosely by DFT, which in a few left the potential's cell as it was.", "In our tests the cohesive energies of Th to Cm missed by up to 1 eV per atom.", "The formation energy leaves out zero-point energy, which matters with so much hydrogen.", "The cohesive energy is relative to free atoms, and not to free molecules.", "A label such as H1 counts that element's sites, in the structure's order.", "The formation energy is relative to α-Np, H₂ molecules and F₂ molecules.", "Our list of phases has no other structure of this formula, so none was compared.", "A partly filled 5f shell has several states in r²SCAN, and a calculation can end in one that is up to 0.1 eV per atom above the lowest, with another gap and another ranking of the magnetic orders.", "The moments on neptunium are the spins alone, without the orbital moment, which opposes the spin and is usually as large or larger. The real moments on neptunium, and their order, may be quite different, or they may vanish.", "Neptunium has no stable isotope, so this crystal is radioactive.", "With spin–orbit coupling a gap in r²SCAN+rVV10 is usually too narrow, so it needn't be nearer the real one than the gap without.", "r²SCAN+rVV10 can choose the wrong magnetic order, or give one to a crystal that really has none."], "caution": "Some of these results are doubtful; see the notes after them.", "values": {"formation_energy_eV_per_atom": -2.526, "energy_above_hull_meV_per_atom": 28, "cohesive_energy_eV_per_atom": 4.06, "band_gap_eV": 2.33, "gap_is_direct": true, "least_direct_gap_eV": 2.33, "density_g_per_cm3": 3.72, "volume_Å3_per_atom": 14.11, "magnetic_order": "ferromagnetic", "kind_of_order_is_decided_in_this_method": false, "net_moment_μB_per_formula_unit": 1.0, "formation_energy_with_spin_orbit_eV_per_atom": -2.551, "band_gap_with_spin_orbit_eV": 1.96, "dimensions_of_bonding": 0, "is_polar": true, "nearest_neighbours_Å": {"H–F": 0.97, "Np–F": 1.98}, "neighbours": {"Np": "6 F (2 at 1.98, 2 at 1.99 and 2 at 2.00 Å) [NpF₆ octahedron]", "H1, H2 and H3": "1 F at 0.97 to 0.98 Å, facing 1 F at 1.40 to 1.44 Å (F–H···F 174 to 178°)", "F1, F2, F3, F7, F8 and F9": "1 Np at 1.98 to 2.00 Å", "F4, F5 and F6": "1 H at 0.97 to 0.98 Å"}, "lowest_mixture_of_other_formulas": [{"formula": "NpF6", "space_group": "Pnma", "share_of_atoms": 0.538, "formation_energy_eV_per_atom": -3.305, "structure_is_from": "the Materials Project"}, {"formula": "HF", "space_group": "Cmc2_1", "share_of_atoms": 0.462, "formation_energy_eV_per_atom": -1.678, "structure_is_from": "our own calculations"}], "energy_above_that_mixture_meV_per_atom": 28}, "structure": {"cell": {"a": 12.745, "b": 7.633, "c": 8.943, "beta": 122.53}, "sites": [["Np", "4a", 0, 0.2478, 0], ["H", "4a", 0.2228, 0.2305, 0.6483], ["H", "4a", 0.248, 0.0348, 0.5072], ["H", "4a", 0.2529, 0.1989, 0.8967], ["F", "4a", 0.0058, 0.3384, 0.2132], ["F", "4a", 0.119, 0.057, 0.1458], ["F", "4a", 0.1394, 0.4046, 0.0515], ["F", "4a", 0.2314, 0.1603, 0.5055], ["F", "4a", 0.2165, 0.2895, 0.7398], ["F", "4a", 0.2758, 0.1458, 1.0106], ["F", "4a", 0.3615, 0.4126, 0.4452], ["F", "4a", 0.3819, 0.0596, 0.3569], ["F", "4a", 0.4962, 0.344, 0.2886]], "relaxed_in": "r²SCAN+rVV10", "before_relaxation": {"source": "a calculated one from the Alexandria database", "space_group": "Cc", "cell": {"a": 14.553, "b": 7.497, "c": 9.018, "beta": 119.75}, "sites": [["Np", "4a", 0, 0.2488, 0], ["H", "4a", 0.245, 0.2291, 0.6524], ["H", "4a", 0.25, 0.0256, 0.5034], ["H", "4a", 0.2541, 0.2071, 0.8888], ["F", "4a", 0.008, 0.326, 0.2197], ["F", "4a", 0.107, 0.0551, 0.1257], ["F", "4a", 0.1158, 0.4194, 0.0415], ["F", "4a", 0.2441, 0.1599, 0.5101], ["F", "4a", 0.2461, 0.2937, 0.7516], ["F", "4a", 0.2589, 0.1548, 0.9968], ["F", "4a", 0.3842, 0.4222, 0.458], ["F", "4a", 0.3932, 0.0572, 0.3746], ["F", "4a", 0.4923, 0.3287, 0.2806]]}}, "notes_on_the_results": {"notes": ["The lowest orders that were compared lie within 1 meV per magnetic atom of each other, so in this method the crystal would order only below about 10 K, if at all, unless other pairs of spins couple more strongly.", "The strongest bonds, judged by their lengths, form separate NpF₆ and HF groups, and the shortest contact between those is H–F at 1.40 Å. That joins two of one kind of part, and not parts of different kinds. Between atoms other than H it is F–F at 2.38 Å.", "Started from a learned potential's guess instead, DFT ends with 24 of the 26 atoms over 0.15 Å from the places that are given, by up to 0.92 Å for F, in a cell that is strained by up to 16%. That is 29 meV lower for all 26 atoms together, though on another k-mesh.", "The magnetic order is undecided, since the lowest states are too close to rank with confidence.", "The band gap is direct, at the zone-boundary point k = (1, 0, 0). Both edges of the gap belong to the majority spin. The valence bands are as high at Γ, to within 0.01 eV. r²SCAN puts the filled 5f levels of neptunium too high and the empty ones too low, so the real gap may be much wider than r²SCAN's, as it was by 1.5 to 2 eV in our tests of three dioxides. Here k is in the reciprocal axes of the conventional cell."]}, "run_times": {"relaxation_and_ground_state": ["The learned potential PET-OMat, first guess at the structure, which DFT may not use (26 atoms): 15 s on 4 vCPUs (AMD EPYC).", "r²SCAN+rVV10 single point, 52 runs (spin-polarised): from 24 s (26 atoms, 36 k-points, light settings) to 4.1 min (26 atoms, 72 k-points, light settings) on 16 vCPUs, summing to 73 min.", "r²SCAN+rVV10 single point, 2 runs (26 atoms, 3×3×3 k-mesh, light settings): 49 to 54 s each on 4 vCPUs (Intel Xeon).", "r²SCAN+rVV10 single point, 2 runs (52 atoms, 50 k-points, spin-polarised, light settings): 2.5 to 4.5 min each on 32 vCPUs (Intel Xeon).", "r²SCAN+rVV10 relaxation, unconverged, 3 runs (spin-polarised, 30 steps): from 13 min (26 atoms, 3×3×3 k-mesh) to 45 min (52 atoms, 12 k-points) on 16 vCPUs (Intel Xeon), summing to 76 min.", "r²SCAN+rVV10 relaxation, 9 runs (spin-polarised): from 53 s (26 atoms, 3×3×3 k-mesh, 2 steps) to 5.7 min (26 atoms, 5×5×5 k-mesh, 2 steps) on 16 vCPUs, summing to 27 min.", "r²SCAN+rVV10 single point with band energies, 3 runs (26 atoms, spin-polarised): from 49 s (18 k-points, bands at 12 k-points) to 3.8 min (5×5×5 k-mesh, bands at 73 k-points) on 16 vCPUs (Intel Xeon), summing to 6.0 min.", "r²SCAN+rVV10+SOC single point with band energies, 2 runs (26 atoms, 18 k-points): 3.1 min (bands at 12 k-points) and 14 min (with a search for the band edges over many further k-points) on 16 vCPUs (Intel Xeon).", "Together these used 57 vCPU-hours."]}}